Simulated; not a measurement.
{"formula": "AgCuCr2O4", "space_group": "P-6m2", "property": "relaxed structure and formation energy", "method": {"name": "r²SCAN+U (U = 1 eV on Cr)", "program": "dft", "known_error": "On oxides and halides with a U in our tests, it missed measured formation enthalpies by 0.03 eV per atom and volumes by 1% on average. Its competing phases and elements may have used any of our builds. Put on one zero, their energies agreed within 0.13 meV per atom in nine of ten, but about one magnetic run in fifty ended in another state."}, "notes": ["A learned potential took the relaxation's first steps, and DFT finished it. No distortion of lower symmetry was looked for, except any that an order of spins or orbitals brings, so the crystal may be unstable against one.", "The hull is built from a list of measured and predicted phases of these elements, in the same method. Most of those were relaxed by a learned potential and then loosely by DFT, which in a few left the potential's cell as it was.", "The energies of the metals with a U, and of O₂, F₂ and Cl₂, each have a shift that is fitted to measured formation enthalpies.", "A label such as O1 counts that element's sites, in the structure's order.", "The formation energy is relative to fcc Ag, fcc Cu, Cr's fitted energy and O₂'s fitted energy.", "Our list of phases has no other structure of this formula, so none was compared.", "r²SCAN binds monovalent Cu in oxides too weakly against divalent Cu and the metal, by about 0.1 eV for each Cu atom in our test against measurement. So it makes Cu₂O unstable against CuO and Cu, though the real one is stable.", "Its gap is called direct or indirect in the zone of the magnetic cell, which is 4 times as large as the crystal's primitive cell and folds its bands.", "In our tests on oxides, the gap in r²SCAN with a U missed measured ones by 0.5 eV on average, and was about as often too wide as too narrow.", "r²SCAN+U can choose the wrong magnetic order, or give one to a crystal that really has none."], "caution": "Some of these results are doubtful; see the notes after them.", "structure": {"cell": {"a": 2.978, "c": 11.902}, "sites": [["Ag", "1a", 0, 0, 0], ["Cu", "1d", "1/3", "2/3", 0.5], ["Cr", "2i", "2/3", "1/3", 0.2608], ["O", "2g", 0, 0, 0.1763], ["O", "2h", "1/3", "2/3", 0.3457]], "relaxed_in": "r²SCAN+U (U = 1 eV on Cr)", "before_relaxation": {"source": "a calculated one from the Open Quantum Materials Database", "space_group": "P-6m2", "cell": {"a": 3.015, "c": 11.969}, "sites": [["Ag", "1a", 0, 0, 0], ["Cu", "1d", "1/3", "2/3", 0.5], ["Cr", "2i", "2/3", "1/3", 0.2609], ["O", "2g", 0, 0, 0.1762], ["O", "2h", "1/3", "2/3", 0.3459]]}}, "values": {"formation_energy_eV_per_atom": -1.699, "energy_above_hull_meV_per_atom": 0, "band_gap_eV": 1.72, "gap_is_direct": false, "least_direct_gap_eV": 1.75, "density_g_per_cm3": 6.16, "volume_Å3_per_atom": 11.43, "magnetic_order": "antiferromagnetic", "kind_of_order_is_decided_in_this_method": true, "net_moment_μB_per_formula_unit": 0.0, "dimensions_of_bonding": 3, "is_polar": false, "nearest_neighbours_Å": {"Cu–O": 1.84, "Cr–O": 1.99, "Ag–O": 2.1}, "neighbours": {"Ag": "2 O at 2.10 Å (180° apart) and 6 Ag at 2.98 Å", "Cu": "2 O at 1.84 Å (180° apart)", "Cr": "6 O at 1.99 Å [CrO₆ octahedron, angles 83 to 97°]", "O1": "3 Cr at 1.99 Å and 1 Ag at 2.10 Å", "O2": "1 Cu at 1.84 Å and 3 Cr at 1.99 Å"}, "shortest_distances_of_other_pairs_Å": {"Cu–Cu": 2.98, "Cr–Cr": 2.98, "Cu–Cr": 3.33, "Ag–Cr": 3.55}, "lowest_mixture_of_other_formulas": [{"formula": "AgCrO2", "space_group": "R-3m", "share_of_atoms": 0.5, "formation_energy_eV_per_atom": -1.653, "structure_is_from": "the Materials Project"}, {"formula": "CuCrO2", "space_group": "P6_3/mmc", "share_of_atoms": 0.5, "formation_energy_eV_per_atom": -1.746, "structure_is_from": "the Materials Project"}], "energy_above_that_mixture_meV_per_atom": 0}, "notes_on_the_results": {"notes": ["Through its 6 O, Cr shares edges with 6 Cr. That count leaves out Ag and Cu.", "In its magnetic order, a distortion strains the crystal by up to 0.3% and shifts atoms by up to 0.01 Å, which is averaged out in the structure that is given.", "Occupations of the d shells' natural orbitals, out of 1 for each spin, with U = 1 eV on Cr: Cr, majority 0.98 × 3, 0.31 × 2 and minority 0.24 × 2, 0.09 × 2, 0.08."]}, "run_times": {"relaxation_and_ground_state": ["The learned potential PET-OMat, first guess at the structure, which DFT may not use (8 atoms): 13 s on 4 vCPUs (AMD EPYC).", "r²SCAN+U single point, 15 runs: from 8 s (8 atoms, 128 k-points, light settings) to 44 s (32 atoms, 32 k-points, spin-polarised, light settings) on 4 vCPUs (AMD EPYC), summing to 5.5 min.", "r²SCAN+U single point, 2 runs (spin-polarised): 33 s (16 atoms, 384 k-points) and 1.9 min (32 atoms, 192 k-points) on 16 vCPUs (AMD EPYC).", "r²SCAN+U relaxation (8 atoms, 128 k-points, spin-polarised, 6 steps): 21 s on 4 vCPUs (AMD EPYC).", "r²SCAN+U relaxation, 3 runs (spin-polarised): from 14 s (16 atoms, 48 k-points, 5 steps) to 31 s (32 atoms, 32 k-points, 5 steps) on 16 vCPUs (AMD EPYC), summing to 61 s.", "r²SCAN+U single point with band energies, 5 runs (32 atoms, 192 k-points, spin-polarised): from 69 s (bands at 10 k-points) to 2.0 min (bands at 62 k-points) on 16 vCPUs (AMD EPYC), summing to 7.5 min.", "Together these used 3.3 vCPU-hours."]}}